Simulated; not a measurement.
{"material": "AlN with Zn on 8.33% of the cation sites and Sn on 8.33% of the cation sites, stress-free", "series": ["AlN with 4 Zn on cation sites and 4 X on cation sites, in a cell of 48 formula units, stress-free: the element X changes", "AlN with 4 X on cation sites and 4 Sn on cation sites, in a cell of 48 formula units, stress-free: the element X changes", "AlN with n Zn on cation sites and n Sn on cation sites, in a cell of 48 formula units, stress-free: the number n changes"], "method": "Plane-wave PAW DFT in our DFT code, with static nuclei, in a neutral periodic cell of 48 formula units, Al40Zn4Sn4N48. Structures were searched with the learned potential PET-MAD, which also proposed the steps, and relaxed on r²SCAN+rVV10's forces at the k-point (¼, ¼, ¼). Values in r²SCAN, PBEsol and LDA are each relaxed again in that functional, on its own lattice, and HSE06's are single points on the r²SCAN+rVV10 structures. Energies, gaps and charges are taken on four k-points that include Γ, after a search for lower electronic states, which also tries spin in the main method, and in the others if the gap is narrow. A gap is between the last filled and the first empty level there, a defect's included. The smooth cutoff is centred at 570 eV, or 510 eV in HSE06. The cell's size and c/a are free, and it keeps its hexagonal shape. The cations are in one fixed quasi-random arrangement. Coordinations are Hoppe's effective ones, with their weighted bond lengths. The dopants' and vacancies' sites aren't searched again in the reversed state, so it can differ in energy. Uniform reversal is a climbing elastic band on which the columns of atoms along c are held in step. The atoms are otherwise free. A barrier is its top over the starting state. That top wasn't tested for a second unstable direction, so a lower way may lie beside it. The polarisation is half the charge that a reversal moves along c, by Berry phases. Those phases, and the images' and the reversed state's energies, are at (¼, ¼, ¼). The steepest slope is the field along c at which the band's own path would run downhill throughout. Nothing is relaxed in a field, so it only estimates the intrinsic coercive field. Real films switch by nuclei and moving walls, at lower fields. The free path holds no atoms, and its barrier depends on the cell's size. It was searched with PET-MAD, on which its way between the saddles rests. The other methods have only the saddle that is highest in the main one.", "known_errors": ["The checks against measurements give mean differences, for r²SCAN+rVV10 unless another method is named. Our marks were set beforehand. A value's is in brackets, and changes between compositions or stresses have to be within 50% of their size, with 80% going the right way.", "The polarisation, against the remanent one of AlScN, AlBN, AlYN, AlGdN, GaScN and ZnMgO films: 7% off on 15 values (mark 10%); the changes are 37% off; 6 of 6 go the right way. This met our marks.", "The steepest slope of a uniform reversal's energy against its polarisation, in stress-free cells, against alloy films' coercive fields: 4.0 times as large on 9 values (mark 50%). This missed our marks. In clamped AlScN it's 6 times. Films switch by nuclei and moving walls.", "That slope's relative changes, against those of coercive fields: the changes are 39% off; 12 of 14 go the right way. This met our marks.", "Barriers have no measured values. Other dopants weren't checked, nor the effects of vacancies.", "VASP's r²SCAN+rVV10 differs by 1% on 6 barriers (of 228 meV per formula unit on average).", "In undoped crystals, on 24 barriers (of 409 meV per formula unit on average), the differences from the RPA are 3% for r²SCAN+rVV10, 4% for r²SCAN, 8% for PBEsol, 4% for LDA and 2% for HSE06.", "The free path is searched twice, the second time harder, and the lower sound one is kept. ", "Our DFT code warns that the Berry phases' mesh is coarse, but 2×2×4 k-points changed 7 polarisations by 0.2% at most.", "Another quasi-random arrangement of the dopants changed 12 uniform barriers by 4% on average, and 19 meV per formula unit at most."], "starting_state": {"r²SCAN+rVV10": {"a_A": 3.148, "c_A": 5.05, "c_over_a": 1.604, "mean_u": 0.3816, "least_and_most_buckling_of_a_column_A": [0.43, 0.66], "volume_per_cation_site_A3": 21.67, "by_element": {"Al": {"coordination": 4.0, "bond_A": 1.893, "bader_charge_e": 2.5}, "Zn": {"coordination": 4.0, "bond_A": 2.03, "bader_charge_e": 1.09}, "Sn": {"coordination": 4.0, "bond_A": 2.042, "bader_charge_e": 2.04}, "N": {"coordination": 3.9, "bond_A": 1.911, "bader_charge_e": -2.34}}}, "gap_eV": {"r²SCAN+rVV10": 2.62, "HSE06": 3.51}}, "uniform_reversal": {"by the layered hexagonal structure": {"motion": "Each buckled layer flattens, and buckles the other way.", "barrier_meV_per_formula_unit": {"r²SCAN+rVV10": 259.9, "r²SCAN": 269.2, "PBEsol": 230.3, "LDA": 232.0, "HSE06": 258.3}, "polarisation_uC_per_cm2": {"r²SCAN+rVV10": 131.5, "r²SCAN": 131.1, "PBEsol": 130.7, "LDA": 132.9}, "steepest_slope_as_a_field_there_and_back_MV_per_cm": {"r²SCAN+rVV10": [30.2, 30.1], "r²SCAN": [31.4, 30.8], "PBEsol": [26.8, 26.5], "LDA": [27.3, 27.4]}, "reversed_state's_energy_meV_per_formula_unit": {"r²SCAN+rVV10": 2.7, "r²SCAN": 2.6, "PBEsol": 2.8, "LDA": 2.9}, "r²SCAN+rVV10": {"anions'_mean_travel_against_the_cations_A": 1.196, "effective_charge_of_an_anion_over_that_travel_e": -2.97, "images": {"charge_switched_uC_per_cm2": [0.0, 8.4, 19.8, 35.8, 59.0, 90.6, 134.4, 174.1, 204.6, 227.0, 243.1, 254.5, 262.9], "energy_meV_per_formula_unit": [0.0, 18.1, 63.1, 125.9, 193.9, 243.9, 260.3, 244.6, 194.7, 128.0, 65.3, 20.6, 2.7], "largest_force_left_eV_per_A": 0.03}}, "top": {"r²SCAN+rVV10": {"a_A": 3.324, "c_A": 4.287, "c_over_a": 1.29, "mean_u": 0.5026, "least_and_most_buckling_of_a_column_A": [-0.01, -0.01], "volume_per_cation_site_A3": 20.52, "by_element": {"Al": {"coordination": 4.4, "bond_A": 1.943, "bader_charge_e": 2.52}, "Zn": {"coordination": 4.6, "bond_A": 2.07, "bader_charge_e": 1.15}, "Sn": {"coordination": 4.7, "bond_A": 2.067, "bader_charge_e": 2.19}, "N": {"coordination": 4.4, "bond_A": 1.961, "bader_charge_e": -2.38}}}, "gap_eV": {"r²SCAN+rVV10": 2.53, "HSE06": 3.33}}}}, "lowest_free_path_found": {"search": "PET-MAD relaxed 10 paths, towards 1 reversed state. The one that was kept, by its r²SCAN+rVV10 top, began as the route by the layered hexagonal structure, taken by single columns. It has 19 high summits in PET-MAD, of which r²SCAN+rVV10 refined 1.", "barrier_meV_per_formula_unit": {"r²SCAN+rVV10": 93.4, "r²SCAN": 89.5, "PBEsol": 90.5, "LDA": 94.4, "HSE06": 89.6}, "r²SCAN+rVV10": {"barrier_eV_per_cell": 4.48, "barrier_over_the_lowest_uniform_one": 0.36, "columns_at_the_top": {"under a fifth of the way": 8, "on their way": 2, "over four fifths of the way": 14}}, "top": {"r²SCAN+rVV10": {"a_A": 3.162, "c_A": 5.106, "c_over_a": 1.615, "mean_u": 0.5273, "least_and_most_buckling_of_a_column_A": [-0.68, 0.66], "volume_per_cation_site_A3": 22.1, "by_element": {"Al": {"coordination": 3.9, "bond_A": 1.89, "bader_charge_e": 2.5}, "Zn": {"coordination": 3.8, "bond_A": 2.017, "bader_charge_e": 1.09}, "Sn": {"coordination": 4.0, "bond_A": 2.04, "bader_charge_e": 2.06}, "N": {"coordination": 3.8, "bond_A": 1.906, "bader_charge_e": -2.35}}}, "gap_eV": {"r²SCAN+rVV10": 2.49, "HSE06": 3.36}}}, "changes": {"from": "AlN, stress-free", "the barrier to uniform reversal by the layered hexagonal structure, in meV per formula unit": {"r²SCAN+rVV10": 33.7, "r²SCAN": 34.4, "PBEsol": 35.8, "LDA": 37.9, "HSE06": 34.7, "methods_agree_on_the_sign": "yes"}, "the barrier on the lowest free path found, in meV per formula unit": {"r²SCAN+rVV10": -1.6, "r²SCAN": -1.9, "PBEsol": -2.0, "LDA": -1.6, "HSE06": -2.4, "methods_agree_on_the_sign": "too close to tell"}, "the polarisation that reverses by the layered hexagonal structure, in μC/cm²": {"r²SCAN+rVV10": -3.5, "r²SCAN": -3.6, "PBEsol": -3.1, "LDA": -3.1, "methods_agree_on_the_sign": "yes"}}, "r²SCAN+rVV10_structure_at_the_top_by_the_layered_hexagonal_structure": {"cell_A": [[9.973, 0.0, 0.0], [0.0, 11.516, 0.0], [0.0, 0.0, 8.575]], "fractional_positions": {"Al": "0.0016 0.9994 0.9681; 0.1667 0.2456 0.9695; 0.0017 0.1631 0.2187; 0.1645 0.4108 0.2103; 0.9976 0.9999 0.4713; 0.1636 0.2463 0.4699; 0.0011 0.1648 0.7208; 0.1611 0.4093 0.7301; 0.0027 0.5026 0.9592; 0.1621 0.7564 0.9543; 0.0016 0.6700 0.2190; 0.1657 0.9228 0.2237; 0.0004 0.5021 0.4812; 0.1595 0.7562 0.4846; 0.9992 0.6674 0.7207; 0.1660 0.9233 0.7156; 0.3312 0.0012 0.9691; 0.4989 0.2468 0.9644; 0.3331 0.1662 0.2224; 0.5003 0.4066 0.2126; 0.5030 0.2444 0.4738; 0.3318 0.1646 0.7161; 0.3342 0.4960 0.9589; 0.4985 0.7556 0.9486; 0.4993 0.9265 0.2195; 0.5019 0.7582 0.4908; 0.5005 0.9252 0.7202; 0.8342 0.2452 0.9595; 0.6649 0.1621 0.2143; 0.6692 0.9998 0.4717; 0.8329 0.2436 0.4803; 0.6663 0.1626 0.7248; 0.8365 0.4143 0.7206; 0.6635 0.4982 0.9504; 0.8385 0.7527 0.9583; 0.8347 0.9218 0.2152; 0.6679 0.4985 0.4893; 0.8382 0.7547 0.4815; 0.6705 0.6695 0.7198; 0.8335 0.9208 0.7243", "Zn": "0.3332 0.0019 0.4698; 0.5032 0.4066 0.7258; 0.3299 0.6705 0.7222; 0.6664 0.9988 0.9684", "Sn": "0.3282 0.6700 0.2157; 0.3345 0.4941 0.4837; 0.8371 0.4124 0.2195; 0.6690 0.6711 0.2199", "N": "0.9996 0.0021 0.2206; 0.1630 0.2487 0.2188; 0.9992 0.1656 0.4727; 0.1540 0.4106 0.4713; 0.9988 0.0025 0.7215; 0.1643 0.2474 0.7232; 0.9996 0.1660 0.9694; 0.1638 0.4146 0.9711; 0.0100 0.5065 0.2204; 0.1541 0.7585 0.2212; 0.9993 0.6649 0.4754; 0.1570 0.9160 0.4713; 0.0003 0.4995 0.7228; 0.1554 0.7576 0.7207; 0.0002 0.6657 0.9668; 0.1643 0.9180 0.9708; 0.3313 0.0021 0.2082; 0.5012 0.2443 0.2201; 0.3314 0.1785 0.4688; 0.5126 0.4105 0.4581; 0.3308 0.0019 0.7331; 0.5000 0.2368 0.7212; 0.3318 0.1696 0.9727; 0.5007 0.4161 0.9824; 0.3312 0.4886 0.2172; 0.5003 0.7627 0.2225; 0.3320 0.6754 0.4673; 0.5067 0.9165 0.4740; 0.3230 0.4923 0.7276; 0.5096 0.7549 0.7198; 0.3317 0.6660 0.9737; 0.4920 0.9143 0.9683; 0.6688 0.9997 0.2332; 0.8349 0.2386 0.2222; 0.6691 0.1673 0.4716; 0.8355 0.4155 0.4773; 0.6702 0.0007 0.7091; 0.8349 0.2496 0.7204; 0.6682 0.1753 0.9701; 0.8355 0.4164 0.9650; 0.6602 0.4963 0.2212; 0.8446 0.7558 0.2225; 0.6687 0.6663 0.4771; 0.8361 0.9161 0.4721; 0.6769 0.5039 0.7213; 0.8349 0.7514 0.7201; 0.6680 0.6671 0.9643; 0.8431 0.9125 0.9700"}}, "run_times": ["one route's r²SCAN+rVV10 relaxations and elastic bands in our DFT code, with starts and steps from PET-MAD (96 atoms): 427 s on 8 vCPUs (AMD EPYC 9755).", "a search for paths with PET-MAD, and its r²SCAN+rVV10 saddles in our DFT code, 2 runs (96 atoms): 2,996 to 5,968 s each on 16 vCPUs (AMD EPYC 9755, Intel Xeon 6975P-C).", "r²SCAN+rVV10 single points in our DFT code, with a search for lower electronic states and Bader charges (96 atoms): 395 s on 8 vCPUs (AMD EPYC 9755).", "the phases, bands and saddle relaxed again in r²SCAN, in our DFT code, with steps from PET-MAD (96 atoms): 396 s on 8 vCPUs (AMD EPYC 9755).", "r²SCAN single points in our DFT code, with a search for lower electronic states (96 atoms): 110 s on 8 vCPUs (AMD EPYC 9755).", "the phases, bands and saddle relaxed again in PBEsol, in our DFT code, with steps from PET-MAD (96 atoms): 415 s on 8 vCPUs (AMD EPYC 9755).", "PBEsol single points in our DFT code, with a search for lower electronic states (96 atoms): 99 s on 8 vCPUs (AMD EPYC 9755).", "the phases, bands and saddle relaxed again in LDA, in our DFT code, with steps from PET-MAD (96 atoms): 359 s on 8 vCPUs (AMD EPYC 9755).", "LDA single points in our DFT code, with a search for lower electronic states (96 atoms): 78 s on 8 vCPUs (AMD EPYC 9755).", "HSE06 single points in our DFT code, with a search for lower electronic states (96 atoms): 34 s on one H100.", "r²SCAN+rVV10 single points in our DFT code, with a search for lower electronic states and Berry phases (96 atoms): 127 s on 8 vCPUs (AMD EPYC 9755).", "r²SCAN single points in our DFT code, with a search for lower electronic states and Berry phases (96 atoms): 123 s on 8 vCPUs (AMD EPYC 9755).", "PBEsol single points in our DFT code, with a search for lower electronic states and Berry phases (96 atoms): 89 s on 8 vCPUs (AMD EPYC 9755).", "LDA single points in our DFT code, with a search for lower electronic states and Berry phases (96 atoms): 76 s on 8 vCPUs (AMD EPYC 9755)."]}